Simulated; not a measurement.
{"formula": "Ba4In5Bi6", "space_group": "Cmc2_1", "property": "relaxed structure and formation energy", "method": {"name": "r²SCAN+rVV10", "program": "dft"}, "notes": ["The hull is built from a list of measured and predicted phases of these elements, in the same method. Most of those were relaxed by a learned potential and then loosely by DFT, which in a few left the potential's cell as it was.", "Without spin–orbit coupling, which lowers free atoms of Tl, Pb, Bi and Po, the cohesive energy is too high.", "The states at the Fermi level are averaged over about 0.1 eV.", "A label such as Ba1 counts that element's sites, in the structure's order.", "The formation energy is relative to bcc Ba, fcc In and rhombohedral Bi.", "Our list of phases has no other structure of this formula, so none was compared."], "structure": {"cell": {"a": 5.339, "b": 23.28, "c": 17.614}, "sites": [["Ba", "4a", 0, 0.024, 0], ["Ba", "4a", 0, 0.0331, 0.2661], ["Ba", "4a", 0, 0.1709, 0.8064], ["Ba", "4a", 0, 0.1687, 0.4538], ["In", "4a", 0, 0.1541, 0.1255], ["In", "4a", 0, 0.321, 0.1314], ["In", "4a", 0, 0.3408, 0.7793], ["In", "4a", 0, 0.3355, 0.4798], ["In", "4a", 0, 0.4509, 0.1858], ["Bi", "4a", 0, 0.0962, 0.6308], ["Bi", "4a", 0, 0.2257, 0.2647], ["Bi", "4a", 0, 0.2342, 0.995], ["Bi", "4a", 0, 0.414, 0.6277], ["Bi", "4a", 0, 0.429, 0.9027], ["Bi", "4a", 0, 0.4319, 0.364]], "relaxed_in": "r²SCAN+rVV10", "before_relaxation": {"source": "a calculated one from the Alexandria database", "space_group": "Cmc2_1", "cell": {"a": 5.463, "b": 23.36, "c": 17.919}, "sites": [["Ba", "4a", 0, 0.0259, 0], ["Ba", "4a", 0, 0.0361, 0.2655], ["Ba", "4a", 0, 0.1674, 0.8047], ["Ba", "4a", 0, 0.1702, 0.4533], ["In", "4a", 0, 0.1563, 0.1271], ["In", "4a", 0, 0.3221, 0.1269], ["In", "4a", 0, 0.3369, 0.7789], ["In", "4a", 0, 0.3386, 0.4751], ["In", "4a", 0, 0.4543, 0.1796], ["Bi", "4a", 0, 0.0952, 0.6286], ["Bi", "4a", 0, 0.2305, 0.2657], ["Bi", "4a", 0, 0.2318, 0.9912], ["Bi", "4a", 0, 0.4128, 0.6287], ["Bi", "4a", 0, 0.4287, 0.9036], ["Bi", "4a", 0, 0.4385, 0.3585]]}}, "values": {"formation_energy_eV_per_atom": -0.616, "energy_above_hull_meV_per_atom": 61, "cohesive_energy_eV_per_atom": 3.11, "band_gap_eV": 0.0, "states_at_fermi_level_per_eV_per_atom": 0.33, "unenhanced_sommerfeld_coefficient_mJ_per_K2_per_mol_of_atoms": 0.79, "density_g_per_cm3": 7.21, "volume_Å3_per_atom": 36.48, "magnetic_order": "none", "formation_energy_with_spin_orbit_eV_per_atom": -0.607, "band_gap_with_spin_orbit_eV": 0.0, "states_at_fermi_level_with_spin_orbit_per_eV_per_atom": 0.34, "dimensions_of_bonding": 3, "is_polar": true, "nearest_neighbours_Å": {"In–Bi": 2.96, "Ba–Bi": 3.54, "Ba–In": 3.58}, "neighbours": {"Ba1": "7 Bi at 3.62 to 3.87 Å, 3 In (1 at 3.75 and 2 at 4.24 Å) and 1 Ba at 4.33 Å", "Ba2": "5 In (2 at 3.58, 1 at 3.75 and 2 at 3.98 Å), 7 Bi at 3.70 to 3.95 Å and 1 Ba at 4.33 Å [1 more Bi at 4.48 Å]", "Ba3": "6 Bi at 3.55 to 3.73 Å and 5 In (1 at 3.98, 2 at 4.06 and 2 at 4.08 Å)", "Ba4": "6 Bi at 3.54 to 3.62 Å and 5 In (1 at 3.91, 2 at 4.08 and 2 at 4.12 Å)", "In1": "4 Bi (2 at 2.96 and 2 at 3.10 Å), 5 In (2 at 3.71, 2 at 3.81 and 1 at 3.89 Å) and 2 Ba at 3.75 Å", "In2": "4 Bi (1 at 3.14, 1 at 3.23 and 2 at 3.29 Å), 1 In at 3.17 Å and 4 Ba (2 at 4.08 and 2 at 4.12 Å) [1 more In at 3.89 Å]", "In3": "4 Bi (1 at 2.99, 2 at 3.10 and 1 at 3.17 Å), 2 In at 3.81 Å and 5 Ba (3 at 3.98 and 2 at 4.08 Å)", "In4": "4 Bi (1 at 3.03, 2 at 3.14 and 1 at 3.18 Å), 2 In at 3.71 Å and 5 Ba (1 at 3.91, 2 at 4.06 and 2 at 4.24 Å)", "In5": "4 Bi (2 at 3.04, 1 at 3.17 and 1 at 3.31 Å), 1 In at 3.17 Å and 2 Ba at 3.58 Å", "Bi1": "4 In (2 at 3.04 and 2 at 3.29 Å) and 4 Ba at 3.54 to 3.84 Å", "Bi2 and Bi3": "4 In at 2.96 to 3.23 Å and 3 Ba at 3.57 to 3.67 Å", "Bi4": "5 In at 3.10 to 3.31 Å and 4 Ba (2 at 3.78 and 2 at 3.82 Å)", "Bi5": "1 In at 2.99 Å, 1 Bi at 3.31 Å and 6 Ba (2 at 3.62, 2 at 3.70 and 2 at 3.87 Å)", "Bi6": "2 In at 3.03 and 3.17 Å, 1 Bi at 3.31 Å and 6 Ba (4 at 3.73 and 2 at 3.95 Å)"}, "lowest_mixture_of_other_formulas": [{"formula": "BaIn2Bi2", "space_group": "P2_1/m", "share_of_atoms": 0.583, "formation_energy_eV_per_atom": -0.538, "structure_is_by_analogy": true}, {"formula": "Ba5In2Bi6", "space_group": "Pbam", "share_of_atoms": 0.361, "formation_energy_eV_per_atom": -0.927, "structure_is_by_analogy": true}, {"formula": "BaIn4", "space_group": "I4/mmm", "share_of_atoms": 0.056, "formation_energy_eV_per_atom": -0.516, "structure_is_from": "the Materials Project"}], "energy_above_that_mixture_meV_per_atom": 61}, "notes_on_the_results": {"notes": ["DFT reaches this structure both by itself and after a learned potential has taken the relaxation's first steps. No distortion of lower symmetry was looked for, except any that an order of spins or orbitals brings, so the crystal may be unstable against one.", "The values with spin–orbit coupling rest on a further run, with no atom moved. All the others leave it out. The coupling's change in the states at the Fermi level is only rough, above all near a band's edge, since its tetrahedra aren't corrected for the bands' curvature.", "No moments survive from a start with parallel spins."], "on_the_method": {"known_error": "On compounds with a large volume per atom in our tests, it missed measured formation enthalpies by 0.06 eV per atom and volumes by 1.7% on average. Its competing phases and elements may have used any of our builds. Put on one zero, their energies agreed within 0.13 meV per atom in nine of ten, but about one magnetic run in fifty ended in another state."}}, "run_times": {"relaxation_and_ground_state": ["The learned potential PET-MAD, first guess at the structure, which DFT may not use (30 atoms): 14 s on 4 vCPUs (AMD EPYC).", "r²SCAN+rVV10 single point, 4 runs (30 atoms): from 23 s (40 k-points, light settings) to 56 s (40 k-points, spin-polarised, light settings) on 16 vCPUs (Intel Xeon), summing to 2.9 min.", "r²SCAN+rVV10 relaxation, 3 runs (30 atoms): from 67 s (20 k-points, 6 steps) to 4.8 min (120 k-points, 7 steps) on 16 vCPUs (Intel Xeon), summing to 11 min.", "r²SCAN+rVV10 single point with band energies (30 atoms, 81 k-points, bands at 50 k-points): 2.8 min on 16 vCPUs (Intel Xeon).", "r²SCAN+rVV10 single point with density of states (30 atoms, 20 k-points, 160-point k-mesh for the density of states): 87 s on 16 vCPUs (Intel Xeon).", "r²SCAN+rVV10+SOC single point with density of states (30 atoms, 20 k-points, 160-point k-mesh for the density of states): 5.1 min on 16 vCPUs (Intel Xeon).", "Together these used 6.1 vCPU-hours."]}}